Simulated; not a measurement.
{"fragment": "SiH3", "formula": "SiH3", "covered_by": "CH2CHCH2*, 7 in the cell, or 4.4 a nm²", "face": "MnP-type RhSi(011)", "about": "Part of a network of reactions for the thermal atomic layer deposition of RhSi on itself. The slab was cut from the crystal at rev-vdW-DF2's lattice (a = 5.570, b = 3.107, c = 6.393 Å), and is 7.0 Å thick, with its lowest 50% of atoms held and Si outermost. In rev-vdW-DF2 it had the lowest surface energy of 38 endings of 9 low-index faces that aren't polar, each in its smallest cell, at chemical potentials midway between those of the film's equilibria with its two neighbouring solids. In rev-vdW-DF2's tests of this slab with Cl, CO and an adatom, a finer k-mesh than the energies' moved an energy of adsorption by up to 0.02 eV (1.2%), and more held layers by 0.05 eV (3.8%), where the percentages are of those energies' mean size. The film is taken to be this form of the crystal, though it may grow in another, or be amorphous.", "method": "Plane-wave PAW DFT in our DFT code. rev-vdW-DF2 made the structures and vibrations, from starts that learned potentials proposed, and r²SCAN+rVV10, optB88-vdW and RPBE are single points on those structures. optB88-vdW is close kin to rev-vdW-DF2, so their agreement shows little. RPBE has no dispersion, so it binds large fragments too weakly, to the slab and to each other. A star marks what is adsorbed. Energies are electronic, with no zero-point energy unless they say so. PET-MAD ran with D3 dispersion. The slab is Rh48Si48, with its lowest 48 atoms held, in a cell of 1.58 nm² by 25 Å, with a dipole correction. Its k-mesh is 2×2 shifted for structures and 2×2 shifted for energies, which are extrapolated from a Gaussian smearing of 0.2 eV. Each energy had a search for lower electronic states. rev-vdW-DF2's also tested for a magnet, and the other methods have spin only where it found one. In a bond or a structure the slab's atoms are marked (s) and the layer's (l), and z is from the slab's highest atom under the layer alone. Atoms count as bonded within 1.22 times the sum of their covalent radii plus 0.1 Å, and hollows of different stacking aren't told apart. Wavenumbers are with the slab held still, so by the reduced mass the stretch of a bond to one of its atoms is too low, by up to about half where that atom is much the lighter. The layer is held still too, so the stretch of a heavy atom's bond to one of its light atoms can be several times too low. The layer's copies are spectators, and whatever the equation names is added to them. Every structure has that same count, which stay whole on the slab but are arranged anew, and its energy is taken against the layer alone, as its own search arranged it, which needn't be the lowest way. What is added can squeeze the spectators into the rest of a small cell, which can cost more than on a wide face at this coverage. Only a metal atom that is added, bare or in a complex, may bond to spectators, and not if one of its ligands is their like. Any other bond to one counts as another species, and so as another step. Whether such a layer would form, or last at a process's temperature, isn't tested here.", "the_layer_alone_in_rev-vdW-DF2": {"copies_by_their_bonds": {"C to 1 Si": 4, "C to 1 Rh (×2); C to 1 Si": 2, "C to 1 Rh; C to 1 Si (×2)": 1}}, "known_errors": ["Against 9 binding energies of H, O and small molecules on Ru, Rh and Ir, derived from measurements, the mean absolute error was 0.33 eV (29% of the mean size) in rev-vdW-DF2, 0.49 (43%) in r²SCAN+rVV10, 0.33 (29%) in optB88-vdW and 0.29 (25%) in RPBE. In rev-vdW-DF2, all of them were too strong. RPBE's error is mostly that of NH₃ and two alkanes, which it binds too weakly or not at all. In rev-vdW-DF2, 7 differences between them of over 0.2 eV (0.61 on average) were 25% off, and 100% had the right sign. So rev-vdW-DF2 missed our pass mark (0.2 eV and 25%, with differences under 50% off and 85% right in sign). Trends between faces are barely tested. No measured case had a halogen, a precursor or a large ligand, or was on Mo or a compound.", "That check is of clean faces. Among spectators only two values were checked, water's binding among O on Ru and CO's barrier to burning among O on Rh (with 0.44 of a layer, against the measured 0.5), and the mean absolute error was 0.18 eV (20% of the mean size) in rev-vdW-DF2, 0.33 (37%) in r²SCAN+rVV10, 0.18 (21%) in optB88-vdW and 0.27 (30%) in RPBE. These are too few for a pass.", "A lower arrangement may exist. A fragment that is no step's reactant has seldom had such a start.", "Of 161 random states and tops on covered faces, a search twice as long from another seed found one lower by over 0.1 eV for 29 (18%), by 1.12 eV at most, and only a higher one for 25. It found one for 1 of the 2 that had none.", "In 14 random cases with no spin in the narrower cells, VASP's r²SCAN+rVV10 gave the saddles' heights over their two ends within 0.008 eV of this program's on average (1.0% of their mean size), and 0.04 eV at worst."], "search": "The learned potential PET-MAD relaxed 64 starts, and then 48 changes to the lowest. Some were set aside, as it bonded to a spectator (13 starts); a spectator broke up (1 start). Another learned potential relaxed the lowest again. DFT relaxed 5 of the proposed structures.", "reaction": "SiH4(g) → SiH3* + 0.5 H2(g)", "its_energy_eV": {"covered": {"rev-vdW-DF2": -0.77, "r²SCAN+rVV10": -0.95, "optB88-vdW": -0.59, "RPBE": 0.27, "range": "1.22 eV, 189% of their mean size (0.36 eV without RPBE)", "signs": "differ, but only by RPBE's"}, "clean": {"rev-vdW-DF2": -1.14, "r²SCAN+rVV10": -1.26, "optB88-vdW": -1.03, "RPBE": -0.59}}, "rise_from_the_clean_face_eV": {"rev-vdW-DF2": 0.37, "r²SCAN+rVV10": 0.31, "optB88-vdW": 0.44, "RPBE": 0.86, "range": "0.55 eV, 111% of their mean size (0.13 eV without RPBE)", "signs": "agree"}, "in_rev-vdW-DF2": {"bonded": "Si to 2 Rh; H to 1 Rh", "bonded_on_the_clean_face": "Si to 2 Rh; H to 1 Rh", "bonds_to_the_slab_Å": {"Si1–Rh(s)": [2.33, 2.47], "H4–Rh(s)": [1.76]}, "own_bonds_Å": {"Si1–H2": 1.5, "Si1–H3": 1.49, "Si1–H4": 1.71}, "bader_charge_e": 0.31, "bader_charges_e": {"Si1": 2.04, "H2": -0.65, "H3": -0.64, "H4": -0.44}, "work_function_eV": {"the_layer_alone": 4.34, "with_it": 4.3}, "wavenumbers_cm-1": "182 223 327 495 585 609 729 952 1080 1457 2109 2148", "to_the_nearest_spectators_Å": ["H3–H(l) 1.87", "Si1–H(l) 2.79", "H2–H(l) 3.01"], "structure_Å": "Si1 0.00 0.00 1.03; H2 0.97 1.08 1.41; H3 -0.81 -0.18 2.27; H4 0.69 -1.56 1.13; Rh(s) -1.05 0.35 -1.02; Rh(s) 1.04 -1.54 -0.60; H(l) -2.53 -0.86 2.55; H(l) -0.97 2.29 2.30; H(l) 2.88 3.40 1.60"}, "doubts": ["Some of these results are doubtful; see the notes after them."], "notes_on_the_results": {"doubts": ["In rev-vdW-DF2 1 of 5 starts of SiH3* on the clean face didn't stay as they were. The lowest of those became SiH2* + H*, 0.12 eV below the given state, which may be short-lived."]}, "run_times": ["a search for a fragment's layers with the learned potential PET-MAD (208 atoms): 9,397 s on 16 vCPUs (AMD EPYC).", "anneals by molecular dynamics, and relaxations with a learned potential, and not DFT (152 atoms): 125 s on one shared H100.", "relaxations with a learned potential, and not DFT, 2 runs (152 to 156 atoms): 1 to 3 s each on one shared H100.", "rev-vdW-DF2 relaxation of a slab in our DFT code, 10 runs (152 to 156 atoms): 164 to 711 s each on 16 vCPUs (AMD EPYC, Intel Xeon).", "rev-vdW-DF2 single point on a slab in our DFT code, with a search for lower electronic states, 3 runs (152 to 156 atoms): 43 to 339 s each on 16 vCPUs (AMD EPYC).", "a search for a fragment's poses with the learned potential PET-MAD (100 atoms): 201 s on 16 vCPUs (Intel Xeon).", "a search for a fragment's poses among spectators with the learned potential PET-MAD (156 atoms): 1,192 s on 16 vCPUs (AMD EPYC).", "r²SCAN+rVV10 single point on a slab in our DFT code, with a search for lower electronic states, 2 runs (152 to 156 atoms): 177 to 252 s each on 16 vCPUs (AMD EPYC).", "optB88-vdW single point on a slab in our DFT code, with a search for lower electronic states, 2 runs (152 to 156 atoms): 68 to 123 s each on 16 vCPUs (AMD EPYC, Intel Xeon).", "RPBE single point on a slab in our DFT code, with a search for lower electronic states, 2 runs (152 to 156 atoms): 49 to 216 s each on 16 vCPUs (AMD EPYC, Intel Xeon).", "rev-vdW-DF2 force constants of an adsorbate by finite differences in our DFT code (156 atoms): 668 s on 16 vCPUs (Intel Xeon)."]}